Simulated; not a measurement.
{"formula": "K2ThF6", "space_group": "P-62m", "property": "orbital make-up of the electronic states", "method": {"name": "r²SCAN, with Löwdin's projections of the states", "program": "our DFT code", "known_error": "In our tests on 61 crystals, our DFT code and VASP agreed within 0.05 eV on a centre and 1 point on a share nine times in ten, but another choice of orbitals often changes a share by 10 to 60% of itself, and typically moves a centre by 0.1 eV, or by 0.3 for an early metal's d and 0.7 for a metal's p."}, "notes": ["Our DFT code projects the states on free atoms' orbitals, made orthogonal by Löwdin's method, and our own script averages over energy, so counts and shares are approximate.", "A shell's centre is the mean energy of the middle 80% of its filled states, over all its element's atoms, and its marks are the means around their 10% and 90% points. Its count includes its share of the bonds, so a formally empty shell has one too.", "What a shell has below the lowest energy that is counted, as in the 2s bands of N, O and F, is left out, so its count can be short.", "Energies are from the valence-band top, and states are counted down to −12 eV, or −17 for K 3p. A shell may have gaps between its marks, so its centre is a mean and needn't be a level. Weight in a distant band can pull a mark far out, and the centre too.", "The shares of the highest filled and the lowest empty state are means over any states that are degenerate with them. Those within 0.3 eV can differ, since a flatter band nearby can outweigh that state.", "In reality the 5f states of Th are much changed by spin–orbit coupling and by correlation, which are left out, so their figures are only a rough guide.", "The rest of the states lies in shells that aren't named, such as most elements' outer s, or in no orbital, as between the atoms. Most metals' empty p shells aren't projected on, so their neighbours' counts and shares take in part of that weight.", "The d shell of Th is wide enough to take in part of the neighbours' states, so its weight in the filled states can be too high.", "The f shell of Th is empty in the free atom, so its count is mixed in from other states, and its weight in the filled states depends much on the projection.", "r²SCAN puts the empty f levels of Th too low, so their share of the lowest empty states can be too high.", "These states are calculated without spin–orbit coupling, which would split Th 5f and Th 6d.", "The remaining notes are on the crystal's structure and ground state.", "The gap of a halide in r²SCAN is typically 25 to 35% too narrow, by our tests."], "caution": "The crystal's structure or ground state is in some doubt; see the notes after the results.", "values": {"filled_shells": {"K 3p": {"electrons_per_atom": 6.0, "centre_eV": -9.06, "lower_mark_eV": -9.2, "upper_mark_eV": -9.0}, "Th 6d": {"electrons_per_atom": 1.1, "centre_eV": -2.17, "lower_mark_eV": -2.7, "upper_mark_eV": -1.0}, "Th 5f": {"electrons_per_atom": 0.5, "centre_eV": -1.33, "lower_mark_eV": -2.2, "upper_mark_eV": -0.5}, "F 2p": {"electrons_per_atom": 5.6, "centre_eV": -1.04, "lower_mark_eV": -2.4, "upper_mark_eV": -0.2}}, "shares_within_0.3_eV_of_the_valence_band_top_percent": {"F 2p": 97, "the rest": 3}, "shares_within_0.3_eV_of_the_conduction_band_bottom_percent": {"Th 5f": 85, "Th 6d": 7, "F 2p": 3, "the rest": 5}, "shares_of_the_highest_filled_state_percent": {"F 2p": 98, "the rest": 2}, "shares_of_the_lowest_empty_state_percent": {"Th 5f": 61, "Th 6d": 12, "F 2p": 3, "the rest": 24}}, "structure": {"cell": {"a": 6.56, "c": 3.819}, "sites": [["K", "2c", "1/3", "2/3", 0], ["Th", "1b", 0, 0, 0.5], ["F", "3f", 0.2298, 0, 0], ["F", "3g", 0.6506, 0, 0.5]], "relaxed_in": "r²SCAN", "starting_structure": "a calculated one from the Materials Project"}, "ground_state": {"method": "r²SCAN", "program": "our DFT code", "energy_above_hull_meV_per_atom": 0, "magnetic_order": "none"}, "notes_on_the_results": {"notes": ["The highest energy at which K 3p holds most of the states is −8.90 eV, and the next band begins 5.90 eV above that.", "The remaining notes are on the crystal's structure and ground state.", "Learned potentials relaxed some other structures of this formula and put them higher, and DFT didn't calculate them, so one may still be lower."]}, "run_times": {"this_property": ["Our DFT code, r²SCAN single point with density of states (9 atoms, 175 k-points, 1,500-point k-mesh for the density of states): 10 s on 16 vCPUs (AMD EPYC)."]}}